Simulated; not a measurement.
{"formula": "C16H15NOS", "space_group": "Cc", "property": "Bader charges", "method": {"name": "r²SCAN+rVV10, with Bader's analysis of the density", "program": "our DFT code", "known_error": "In our tests on over 100 crystals, our DFT code's and VASP's mean charges of an element differed by 0.01 e in the median, and by about 0.3 e at most, in perchlorates, where our DFT code's match a calculation with all the electrons."}, "notes": ["Sites are numbered by element in the order of the structure's list, and are given only where an element's atoms differ by 0.05 e or more.", "A Bader charge is not an oxidation state: in a salt it's usually smaller, and in an alloy it also counts how the atoms share the space.", "Our own script averages the atoms' charges, and gives any maximum of the density on a bond between two like atoms of a non-metal or metalloid to those atoms.", "The remaining notes are on the crystal's structure and ground state.", "In a crystal of molecules, the gap in r²SCAN+rVV10 was typically 35 to 45% narrower than by G₀W₀ in our tests."], "structure": {"cell": {"a": 11.72, "b": 13.995, "c": 7.632, "beta": 89.88}, "sites": [["C", "4a", 0, 0.0462, 0], ["C", "4a", 0.0369, 0.177, 0.7996], ["C", "4a", 0.0392, 0.3203, 0.4423], ["C", "4a", 0.0508, 0.2263, 0.3438], ["C", "4a", 0.0745, 0.4094, 0.7114], ["C", "4a", 0.0759, 0.1061, 0.9134], ["C", "4a", 0.1252, 0.2399, 0.7055], ["C", "4a", 0.1252, 0.3796, 0.8867], ["C", "4a", 0.1525, 0.173, 0.4081], ["C", "4a", 0.1906, 0.1796, 0.577], ["C", "4a", 0.2, 0.2943, 0.8379], ["C", "4a", 0.2891, 0.1236, 0.6095], ["C", "4a", 0.3239, 0.0746, 0.4638], ["C", "4a", 0.3435, 0.3752, 0.3562], ["C", "4a", 0.3833, 0.4445, 0.4714], ["C", "4a", 0.42, 0.3143, 0.2715], ["H", "4a", 0.032, -0.0077, 0.0895], ["H", "4a", 0.0541, 0.2424, 0.2041], ["H", "4a", 0.0578, 0.3586, 0.9782], ["H", "4a", 0.1291, 0.4606, 0.6428], ["H", "4a", 0.1666, 0.0965, 0.9334], ["H", "4a", 0.1732, 0.4377, 0.9461], ["H", "4a", 0.2247, 0.2499, 0.9491], ["H", "4a", 0.2774, 0.3183, 0.7703], ["H", "4a", 0.2527, 0.3678, 0.3325], ["H", "4a", 0.3348, 0.12, 0.7325], ["H", "4a", 0.3245, 0.4913, 0.54], ["H", "4a", 0.3942, 0.025, 0.4511], ["H", "4a", 0.3879, 0.2589, 0.1855], ["H", "4a", 0.4725, 0.3156, 0.8649], ["H", "4a", 0.4901, 0.0587, 0.2207], ["O", "4a", 0.0036, 0.3934, 0.3702], ["N", "4a", 0.0711, 0.32, 0.6113], ["S", "4a", 0.2371, 0.0976, 0.2877]], "relaxed_in": "r²SCAN+rVV10", "starting_structure": "a measured one from the Crystallography Open Database"}, "values": {"mean_charges_e": {"C": 0.09, "H": 0.05, "O": -1.25, "N": -1.26, "S": 0.26}, "charges_of_unlike_sites_e": {"C1": -0.04, "C2": -0.05, "C3": 1.52, "C4": 0.01, "C5": 0.35, "C6": -0.05, "C7": 0.38, "C8": 0.02, "C9": -0.25, "C10": 0.0, "C11": 0.01, "C12": -0.01, "C13": -0.29, "C14": -0.04, "C15": -0.05, "C16": -0.04, "H1": 0.07, "H2": 0.06, "H3": 0.03, "H4": 0.03, "H5": 0.05, "H6": 0.02, "H7": 0.02, "H8": 0.02, "H9": 0.04, "H10": 0.11, "H11": 0.04, "H12": 0.14, "H13": 0.05, "H14": 0.06, "H15": 0.06}, "mean_basin_volumes_Å3": {"C": 9.9, "H": 6.7, "O": 18.7, "N": 10.3, "S": 24.2}}, "ground_state": {"method": "r²SCAN+rVV10", "program": "our DFT code", "energy_above_hull_meV_per_atom": 166, "magnetic_order": "none"}, "notes_on_the_results": {"notes": ["The remaining notes are on the crystal's structure and ground state.", "Its volume ends 6% smaller than in the measured structure from which it began. The calculation leaves out thermal and zero-point expansion."]}, "run_times": {"this_property": ["Our DFT code, r²SCAN+rVV10 single point with Bader charges (68 atoms, 64 k-points): 66 s on 16 vCPUs (Intel Xeon)."]}}